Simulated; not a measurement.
{"formula": "VSe", "space_group": "P6_3/mmc", "property": "shifts of the vibrations at Γ with pressure", "method": {"name": "harmonic modes at Γ, from force constants by displacements in r²SCAN, in cells with 2% less and more volume, with the shape and atoms relaxed, in the same magnetic order", "program": "The DFT code, with our own scripts for the modes and their slopes", "known_error": "We haven't tested a magnet's slopes against measurement, but in 14 insulators without moments, half of 62 measured slopes, all under 10 cm⁻¹ per GPa, were met within 0.4."}, "notes": ["A Grüneisen parameter is −d ln ν/d ln V, and a slope is that times the frequency over the bulk modulus, both at zero pressure and 0 K.", "Polar modes are taken at their transverse frequencies.", "The magnetic order lowers the symmetry, and so splits some lines. Their means are given.", "In our tests, two codes' Grüneisen parameters differed by up to 0.15 for lines above 170 cm⁻¹, and mostly by up to 0.4 for those from 90 to 150, and none under 90 was compared.", "The remaining notes are on the crystal's structure and ground state.", "A non-collinear magnetic order, of which none was calculated, may be lower.", "r²SCAN can choose the wrong magnetic order, or give one to a crystal that really has none."], "caution": "The crystal's structure or ground state is in some doubt; see the notes after the results.", "structure": {"cell": {"a": 3.75, "c": 6.049}, "sites": [["V", "2a", 0, 0, 0], ["Se", "2c", "1/3", "2/3", 0.25]], "relaxed_in": "r²SCAN", "starting_structure": "a measured one from the Crystallography Open Database"}, "values": {"highest_mode_slope_cm-1_per_GPa": 4.8, "highest_mode_gruneisen_parameter": 1.54, "least_gruneisen_parameter_of_modes_from_50_cm-1": 1.3, "modes": [{"frequency_cm-1": 173, "symmetry": "E2g", "allowed_in": "Raman", "gruneisen_parameter": 1.44, "slope_cm-1_per_GPa": 3.0, "kinetic_energy_and_motion": "Se 100%"}, {"frequency_cm-1": 189, "symmetry": "B1g", "allowed_in": "neither Raman nor infrared", "gruneisen_parameter": 1.4, "slope_cm-1_per_GPa": 3.2, "kinetic_energy_and_motion": "Se 100%"}, {"frequency_cm-1": 192, "symmetry": "E2u", "allowed_in": "neither Raman nor infrared", "gruneisen_parameter": 1.81, "slope_cm-1_per_GPa": 4.2, "kinetic_energy_and_motion": "V 100%"}, {"frequency_cm-1": 204, "symmetry": "A2u", "allowed_in": "infrared", "gruneisen_parameter": 2.12, "slope_cm-1_per_GPa": 5.2, "kinetic_energy_and_motion": "V 61%, Se 39%; stretches V–Se"}, {"frequency_cm-1": 217, "symmetry": "B2u", "allowed_in": "neither Raman nor infrared", "gruneisen_parameter": 1.3, "slope_cm-1_per_GPa": 3.4, "kinetic_energy_and_motion": "V 100%"}, {"frequency_cm-1": 258, "symmetry": "E1u", "allowed_in": "infrared", "gruneisen_parameter": 1.54, "slope_cm-1_per_GPa": 4.8, "kinetic_energy_and_motion": "V 61%, Se 39%; stretches V–Se"}], "bulk_modulus_GPa": 83, "percent_change_of_axes_for_1_percent_of_volume": {"a": 0.37, "c": 0.26}}, "ground_state": {"method": "r²SCAN", "program": "dft", "energy_above_hull_meV_per_atom": 0, "magnetic_order": "antiferromagnetic"}, "notes_on_the_results": {"notes": ["A separate calculation of its harmonic spectrum, by frozen waves, found no imaginary mode at its own wavevectors.", "The remaining notes are on the crystal's structure and ground state.", "Its volume ends 11% larger than in the measured structure from which it began, which is beyond the usual error.", "In its magnetic order, a distortion strains the crystal by up to 0.9% and shifts atoms by up to 0.08 Å, which is averaged out in the structure that is given.", "Without a U, the gap in r²SCAN of a compound with moments on an open d shell can be several times too narrow."]}, "run_times": {"this_property": ["r²SCAN relaxation in a fixed cell, 6 runs (16 atoms, 150 k-points, spin-polarised): from 17 s (1 step) to 34 s (4 steps) on 16 vCPUs (AMD EPYC), summing to 2.8 min.", "r²SCAN finite-difference Γ-point phonons with their ground state, 3 runs (16 atoms, 96 k-points, spin-polarised): 2.8 to 3.0 min each on 16 vCPUs (AMD EPYC), summing to 8.6 min.", "Together these used 3.1 vCPU-hours."]}}